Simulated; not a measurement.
{"formula": "C19H12ClN3O", "space_group": "P-1", "property": "effective masses", "method": {"name": "r²SCAN+rVV10 without spin–orbit coupling or phonons, as the bare bands' conductivity masses, averaged over each edge's carriers at 300 K", "program": "The DFT code and BoltzTraP2 26.3.1", "known_error": "We have no test on crystals of molecules or on bands as narrow as its electrons', whose masses depend strongly on the functional, and whose real carriers often hop as small polarons."}, "notes": ["A carrier's mass is the harmonic mean over directions.", "The distance to the next band is the least at one k-point, among the states within 0.1 eV of the edge.", "Coordinates of k are in the reciprocal axes of the conventional cell.", "The remaining notes are on the crystal's structure and ground state.", "In a crystal of molecules, the gap in r²SCAN+rVV10 was typically 35 to 45% narrower than by G₀W₀ in our tests."], "values": {"electron_mass_mₑ": 6.2, "electron_masses_by_direction_mₑ": {"at 2° from a": 2.5, "at 8° from [111]": 18, "at 8° from [01−1]": 38}, "electron_density_of_states_mass_mₑ": 5.7, "effective_density_of_conduction_states_at_300_K_per_cm3": 3.4e+20, "conduction_bottom_at": "zone-boundary point k = (0.5, 0, −0.5)", "distance_to_the_next_conduction_band_eV": 0.02, "hole_mass_mₑ": 2.6, "hole_masses_by_direction_mₑ": {"at 2° from a": 1.2, "normal to the ac plane": 4.7, "at 9° from the normal to the ab plane": 12}, "hole_density_of_states_mass_mₑ": 2.8, "effective_density_of_valence_states_at_300_K_per_cm3": 1.2e+20, "valence_top_at": "Γ", "distance_to_the_next_valence_band_eV": 0.02}, "structure": {"cell": {"a": 5.936, "b": 11.297, "c": 11.077, "alpha": 95.2, "beta": 102.02, "gamma": 100.78}, "sites": [["C", "2i", 0.006, 0.2586, 0.1003], ["C", "2i", 0.0251, 0.6408, 0.5985], ["C", "2i", 0.0548, 0.6293, 0.9202], ["C", "2i", 0.1576, 0.8488, 0.9547], ["C", "2i", 0.1724, 0.5767, 0.665], ["C", "2i", 0.2389, 0.8052, 0.3259], ["C", "2i", 0.2347, 0.253, 0.1797], ["C", "2i", 0.2479, 0.9232, 0.3008], ["C", "2i", 0.2694, 0.6247, 0.9944], ["C", "2i", 0.3748, 0.844, 0.028], ["C", "2i", 0.3299, 0.0285, 0.6239], ["C", "2i", 0.3358, 0.147, 0.5972], ["C", "2i", 0.3477, 0.7706, 0.6728], ["C", "2i", 0.3393, 0.2726, 0.8737], ["C", "2i", 0.432, 0.7321, 0.0492], ["C", "2i", 0.4158, 0.3537, 0.2137], ["C", "2i", 0.4486, 0.7714, 0.3758], ["C", "2i", 0.457, 0.1297, 0.2878], ["C", "2i", 0.4625, 0.0077, 0.3234], ["H", "2i", 0.0629, 0.4552, 0.1256], ["H", "2i", 0.1108, 0.9351, 0.9386], ["H", "2i", 0.0734, 0.7394, 0.306], ["H", "2i", 0.0882, 0.9529, 0.2621], ["H", "2i", 0.1508, 0.484, 0.6841], ["H", "2i", 0.1544, 0.3938, 0.4528], ["H", "2i", 0.1633, 0.9636, 0.604], ["H", "2i", 0.1752, 0.1748, 0.5552], ["H", "2i", 0.2143, 0.1837, 0.8444], ["H", "2i", 0.3177, 0.5379, 0.0059], ["H", "2i", 0.4134, 0.4427, 0.1857], ["H", "2i", 0.5004, 0.9274, 0.0712], ["O", "2i", 0.2821, 0.3656, 0.8421], ["N", "2i", 0.1314, 0.759, 0.6032], ["N", "2i", 0.2586, 0.1436, 0.2158], ["N", "2i", 0.379, 0.6591, 0.7126], ["Cl", "2i", 0.4358, 0.6213, 0.4036]], "relaxed_in": "r²SCAN+rVV10", "starting_structure": "a measured one from the Crystallography Open Database"}, "ground_state": {"method": "r²SCAN+rVV10", "program": "dft", "energy_above_hull_meV_per_atom": 273, "magnetic_order": "none"}, "notes_on_the_results": {"notes": ["The remaining notes are on the crystal's structure and ground state.", "Its volume ends 6% smaller and its cell's c ends 12% shorter than in the measured structure from which it began. The calculation leaves out thermal and zero-point expansion."]}, "run_times": {"this_property": ["r²SCAN+rVV10 single point with band energies, 5 runs (72 atoms, 16 k-points): from 22 s (bands at 43 k-points) to 63 s (bands at 294 k-points) on 16 vCPUs (AMD EPYC), summing to 4.0 min.", "BoltzTraP2, band interpolation and Boltzmann transport (72 atoms, 6 bands, 415 irreducible k-points): 3 s on 4 vCPUs (AMD EPYC).", "Together these used 63 vCPU-minutes."]}}